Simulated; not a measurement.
{"formula": "LaMgZn", "space_group": "P-6m2", "property": "relaxed structure and formation energy", "method": {"name": "r²SCAN", "program": "dft", "known_error": "On alloys and other crystals with few anions or none in our tests, it missed measured formation enthalpies by 0.05 eV per atom and volumes by 1.5% on average. Its competing phases and elements may have used any of our builds. Put on one zero, their energies agreed within 0.13 meV per atom in nine of ten, but about one magnetic run in fifty ended in another state."}, "notes": ["A learned potential took the relaxation's first steps, and DFT finished it. No distortion of lower symmetry was looked for, except any that an order of spins or orbitals brings, so the crystal may be unstable against one.", "The hull is built from a list of measured and predicted phases of these elements, in the same method. Most of those were relaxed by a learned potential and then loosely by DFT, which in a few left the potential's cell as it was.", "The states at the Fermi level are averaged over about 0.1 eV.", "The formation energy is relative to double hcp La, hcp Mg and hcp Zn."], "values": {"formation_energy_eV_per_atom": -0.198, "energy_above_hull_meV_per_atom": 87, "cohesive_energy_eV_per_atom": 2.57, "band_gap_eV": 0.0, "states_at_fermi_level_per_eV_per_atom": 0.78, "unenhanced_sommerfeld_coefficient_mJ_per_K2_per_mol_of_atoms": 1.85, "density_g_per_cm3": 5.01, "volume_Å3_per_atom": 25.25, "magnetic_order": "none", "dimensions_of_bonding": 3, "is_polar": false, "nearest_neighbours_Å": {"Mg–Zn": 2.87, "La–Mg": 3.37}, "neighbours": {"La": "6 Mg at 3.37 Å, 6 Zn at 3.37 Å and 2 La at 3.54 Å", "Mg": "3 Zn at 2.87 Å, 6 La at 3.37 Å and 2 Mg at 3.54 Å", "Zn": "3 Mg at 2.87 Å and 6 La at 3.37 Å"}, "shortest_distances_of_other_pairs_Å": {"Zn–Zn": 3.54}, "lowest_mixture_of_other_formulas": [{"formula": "LaMg2", "space_group": "Fd-3m", "share_of_atoms": 0.5, "formation_energy_eV_per_atom": -0.15, "structure_is_from": "the Materials Project"}, {"formula": "LaZn2", "space_group": "Imma", "share_of_atoms": 0.5, "formation_energy_eV_per_atom": -0.4, "structure_is_from": "the Materials Project"}], "energy_above_that_mixture_meV_per_atom": 78}, "structure": {"cell": {"a": 4.973, "c": 3.538}, "sites": [["La", "1a", 0, 0, 0], ["Mg", "1d", "1/3", "2/3", 0.5], ["Zn", "1f", "2/3", "1/3", 0.5]], "relaxed_in": "r²SCAN", "before_relaxation": {"source": "a calculated one from the Alexandria database", "space_group": "P-6m2", "cell": {"a": 5.001, "c": 3.504}, "sites": [["La", "1a", 0, 0, 0], ["Mg", "1d", "1/3", "2/3", 0.5], ["Zn", "1f", "2/3", "1/3", 0.5]]}}, "notes_on_the_results": {"notes": ["The crystal lies 87 meV per atom above another structure of this formula, one built by analogy with a form of YMgZn, in space group P-62m. That structure has a formation energy of −0.284 eV per atom and 25.3 Å³ per atom, and is listed with 9 atoms in its primitive cell. On its own mesh of k-points, that structure's gap is zero in r²SCAN.", "Weak moments appear on a coarse mesh of k-points, but not on the finest."]}, "run_times": {"relaxation_and_ground_state": ["The learned potential PET-MAD, first guess at the structure, which DFT may not use (3 atoms): 14 s on 4 vCPUs (AMD EPYC).", "r²SCAN single point, 11 runs: from 8 s (3 atoms, 490 k-points, light settings) to 28 s (6 atoms, 240 k-points, spin-polarised, light settings) on 4 vCPUs (Intel Xeon), summing to 2.8 min.", "r²SCAN relaxation, 2 runs (3 atoms, 704 k-points, spin-polarised): 19 s (4 steps) and 26 s (5 steps) on 4 vCPUs (Intel Xeon).", "r²SCAN relaxation (3 atoms, 3,724 k-points, spin-polarised, 5 steps): 27 s on 16 vCPUs (Intel Xeon).", "r²SCAN single point with band energies (3 atoms, 704 k-points, bands at 234 k-points): 9 s on 4 vCPUs (Intel Xeon).", "Together these used 23 vCPU-minutes."]}}